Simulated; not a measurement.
{"material": "amorphous Ge₃₇Si₁₈Se₄₅", "family": "infrared chalcogenide glasses", "design": {"base": "Se", "second": "Ge", "second_percent": 37, "third": "Si", "third_percent": 18, "fourth": null, "fourth_percent": 0}, "nominal_atomic_percent": {"Ge": 37.0, "Se": 45.0, "Si": 18.0}, "method": "A learned potential (a NEP) cooled 6 melts of about 100 atoms (starting temperature 1200 K) at 0.7 K/ps, under 0.3 GPa, and another, PET-MAD, annealed them. r²SCAN+rVV10 then relaxed each glass's atoms and volume at 0 K. The melts were cooled under a load, which was chosen to bring six trial glasses near their measured densities. So fast a quench leaves more disorder than a real glass has, and the composition may really crystallise or unmix. VASP then calculated the cells in r²SCAN+rVV10 at one k-point, without spin. A cell counts as relaxed if no force is over 0.15 eV/Å. A learned potential proposes how the ions follow a strain or a field, and directions in which it slides are pinned. That can leave one cell's modulus a fifth too high. The moduli are Voigt's averages, an upper bound. Neighbours are counted within 0.4 Å of the sum of their covalent radii but not across four-membered rings, and their means are over the atoms. The mean bond length averages each kind of bond's median. The formation energy is from the elements' crystals and molecules, whose runs had their own cutoff and k-meshes, with no correction. The electrons' responses are plain r²SCAN's. The spectrum is of independent electrons on a finer mesh, with the empty bands raised by HSE06's shift. Tauc's line is fitted where α is 100,000 to 400,000 per cm. The index is at 1550 nm, from that spectrum alone. The index leaves out the defects' absorption, below the Tauc gap or under 0.25 eV in r²SCAN. From that cut up to the foot of the range of Tauc's fit, or to 0.2 eV above the cut if that is higher, ε₂ is capped by a curve of Tauc's form, (1 − cut/E)², which is scaled to meet the spectrum there, so that ε₂ falls to zero with no step. That shape is a choice. The index's standard error holds the cut and the cap still. A nearly gapless cell's index can be a fifth from the others'.", "check_against_measurements": {"summary": "Against measurements on chalcogenide films and glasses, this method's mean error, and its root-mean-square error in a change, were: density 3% low and 4% (32 cases, and 1 with no value); Young's modulus 14% low and 20% (32 cases); index 7% high and 11% (18 cases); dielectric constant κ 4% high and 24% (8 cases, and 2 with no value); Tauc gap 22% low and 29% (27 cases). Over amorphous materials of all sorts, they were 1% high and 2% for 50 bond lengths, and 1% high and 13% for 53 coordination numbers. Between like materials the Tauc gap did no better than predicting no change. There were too few cases to judge dielectric constant κ. No formation energy or thermal conductivity was compared. The check didn't have the cap on the spectrum, so the errors with that are untested.", "properties": {"density": {"bar": "met", "least_change_taken_as_resolved": "10%"}, "Young's modulus": {"bar": "missed, with an error in a change of 20%, against a bar of 13% and 44% for predicting no change", "least_change_taken_as_resolved": "22%"}, "refractive index": {"bar": "missed, with an error in a change of 11%, against a bar of 3.5% and 22% for predicting no change", "least_change_taken_as_resolved": "13%"}, "mean bond length": {"bar": "missed, with an error in a change of 2.7% among films, against a bar of 2% and 22% for predicting no change", "least_change_taken_as_resolved": "4%"}, "mean coordination number": {"bar": "missed, with an error in a change of 13% (15% among films), against a bar of 10% and 69% for predicting no change", "least_change_taken_as_resolved": "17%"}}, "failed": {"Tauc gap, between like materials": "an error in a change of 29%, against a bar of 9% and 24% for predicting no change"}}, "density_g_per_cm3": {"mean": 4.209, "standard_error": 0.031, "cells": 6}, "youngs_modulus_gpa": null, "refractive_index": {"mean": 3.132, "standard_error": 0.014, "cells": 4}, "static_dielectric_constant": {"mean": 13.551, "standard_error": 0.534, "cells": 3}, "tauc_gap_ev": {"mean": 0.971, "standard_error": 0.079, "cells": 4}, "mean_coordination": {"mean": 3.097, "standard_error": 0.006, "cells": 6}, "mean_bond_length_angstrom": {"mean": 2.414, "standard_error": 0.003, "cells": 6}, "formation_energy_ev_per_atom": {"mean": -0.142, "standard_error": 0.007, "cells": 6}, "reuss_lower_bound_on_youngs_modulus_gpa": null, "neighbours": {"Ge": {"Ge": {"number": 2.063, "median_distance_angstrom": 2.507}, "Se": {"number": 1.315, "median_distance_angstrom": 2.47}, "Si": {"number": 0.387, "median_distance_angstrom": 2.416}}, "Se": {"Ge": {"number": 1.081, "median_distance_angstrom": 2.47}, "Si": {"number": 1.104, "median_distance_angstrom": 2.29}}, "Si": {"Ge": {"number": 0.796, "median_distance_angstrom": 2.416}, "Se": {"number": 2.759, "median_distance_angstrom": 2.29}, "Si": {"number": 0.444, "median_distance_angstrom": 2.369}}}, "spectrum": {"note": "Near and below the gap it includes the defect states that so fast a quench leaves. There one cell's transition can dominate, and so coarse a mesh can exaggerate it. Points that those lowest transitions dominate are left out.", "photon_energy_ev": [1.0, 1.5, 2.0, 2.5, 3.0, 3.5, 4.0], "epsilon_2": [2.462, 2.987, 4.367, 5.854, 7.391, 8.768, 9.775]}, "each_cells_hse06_gap_between_levels_at_gamma_ev": [0.819, 0.792, 1.012, 0.777], "hse06_shift_of_the_spectrum_ev": 0.377, "each_cells_refractive_index": [3.149, 3.133, 3.092, 3.151], "notes_on_the_results": {"why_null": "Values of youngs_modulus_gpa and reuss_lower_bound_on_youngs_modulus_gpa that aren't known to be sound are left out.", "remarks": ["Cell 1 gave no response to a field. Its ε∞ was very uneven or far too large, as a level in the gap can make it, and is left out.", "HSE06's highest filled and lowest empty levels at Γ may be a defect's.", "HSE06's shift is how much further apart it puts the six levels on each side of the gap, on average, than r²SCAN does.", "Tauc's line is fitted to the cells' mean r²SCAN spectrum of independent electrons, raised by HSE06's shift, where α is 100,000 to 400,000 cm⁻¹.", "The cells that have a spectrum have a mean density of 4.231 g/cm³.", "The index depends on the place and the shape of its cut. With a linear ramp from 0.2 eV below the cut to 0.2 eV above it, in place of the cap, it would be 3.300."]}, "run_times": ["melt and quench on a learned NEP in LAMMPS, and an anneal on PET-MAD-S 1.6, 6 runs (100 atoms): 889 to 1,279 s each on 4 vCPUs (AMD EPYC, Intel Xeon).", "r²SCAN+rVV10 relaxation in VASP, 6 runs (100 atoms): 501 to 879 s each on 16 vCPUs (AMD EPYC, Intel Xeon).", "r²SCAN response to a field in VASP, 4 runs (100 atoms): 1,395 to 2,387 s each on 16 vCPUs (AMD EPYC, Intel Xeon).", "r²SCAN+rVV10 force constants in VASP, 4 runs (100 atoms): 427 to 609 s each on 16 vCPUs (AMD EPYC, Intel Xeon).", "r²SCAN+rVV10 elastic constants in VASP, 6 runs (100 atoms): 692 to 967 s each on 16 vCPUs (AMD EPYC, Intel Xeon).", "HSE06 levels in VASP, 4 runs (100 atoms): 107 to 174 s each on 16 vCPUs (AMD EPYC, Intel Xeon).", "r²SCAN optical spectrum in VASP, 4 runs (100 atoms): 391 to 599 s each on 16 vCPUs (AMD EPYC, Intel Xeon)."]}